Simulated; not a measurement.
{"formula": "Tl5SbSe4", "space_group": "C2/m", "property": "spin–orbit splittings at the band edges", "method": {"name": "r²SCAN with spin–orbit coupling", "program": "dft", "known_error": "In our tests on 11 semiconductors with no atom heavier than tellurium, r²SCAN's split-off energies were typically 5% under the measured ones (in Carrier and Wei, arXiv:cond-mat/0403409), while its gaps are usually too narrow, and its spin splittings have had only one test against measurement (Sakano et al., arXiv:1205.3005)."}, "notes": ["The bands, and so the gap, were made self-consistent with spin–orbit coupling, with no atom moved.", "The crystal has an inversion, which with time reversal keeps every level twofold, so no band's spins are split.", "Coordinates of k are in the reciprocal axes of the conventional cell.", "The remaining notes are on the crystal's structure and ground state.", "The ground state's two gaps alone don't show whether spin–orbit coupling has inverted the bands.", "With spin–orbit coupling a gap in r²SCAN+rVV10 is usually too narrow, unless the bands are inverted, so it needn't be nearer the real one than the gap without."], "caution": "Some of these results are doubtful; see the notes after them.", "values": {"r²SCAN_gap_without_the_coupling_eV": 0.3, "r²SCAN_gap_with_the_coupling_eV": 0.2, "valence_top_at": "zone-boundary point k = (0.5, 0.5, 0)", "conduction_bottom_at": "near k = (0.62, 0.42, −0.17)", "valence_spin_splitting_meV": 0, "valence_spin_splitting_coefficient_α_eV_Å": 0, "conduction_spin_splitting_meV": 0, "conduction_spin_splitting_coefficient_α_eV_Å": 0}, "structure": {"cell": {"a": 18.423, "b": 4.259, "c": 8.379, "beta": 113.84}, "sites": [["Tl", "2a", 0, 0, 0], ["Tl", "4i", 0.2951, 0, 0.1849], ["Tl", "4i", 0.3484, 0, 0.7226], ["Sb", "2c", 0, 0, 0.5], ["Se", "4i", 0.1607, 0, 0.5335], ["Se", "4i", 0.4635, 0, 0.2439]], "relaxed_in": "r²SCAN+rVV10", "starting_structure": "a calculated one from the Alexandria database"}, "ground_state": {"method": "r²SCAN+rVV10", "program": "dft", "energy_above_hull_meV_per_atom": 34, "magnetic_order": "none"}, "notes_on_the_results": {"notes": ["In so narrow a gap the coupling may have inverted the bands, which this calculation doesn't check.", "Without the coupling, neither edge is a threefold level that lies clear of the other bands, so no split-off energy is given.", "The remaining notes are on the crystal's structure and ground state.", "In r²SCAN+rVV10, a gap as narrow as this crystal's is often half the real one, or less."]}, "run_times": {"this_property": ["r²SCAN single point, 2 runs (10 atoms): 14 s (36 k-points) and 28 s (135 k-points) on 4 vCPUs (Intel Xeon).", "r²SCAN single point with band energies (10 atoms, 80 k-points, bands at 132 k-points): 19 s on 16 vCPUs (Intel Xeon).", "r²SCAN single point with band energies (10 atoms, 80 k-points, bands at 27 k-points): 31 s on 4 vCPUs (Intel Xeon).", "r²SCAN+SOC single point with band energies (10 atoms, 60 k-points, with a search for the band edges over many further k-points): 23 s on 16 vCPUs (Intel Xeon).", "Together these used 16 vCPU-minutes."]}}